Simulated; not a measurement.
{"material": "amorphous SiO₂/largely crystalline HfO₂ with an oxide layer of 75% Ac and 25% Eu", "family": "dipole layers between amorphous silica and largely crystalline hafnia", "design": {"dopant": "Eu", "codopant": "Ac", "share": 75}, "added_cations_1e14_per_cm2": {"Ac": 5.44, "Eu": 1.81}, "method": "Learned potentials made this structure. NEP89 quenched the two films, and PET-MAD relaxed them, and then, with every mass set to 25 u, melted the middle of the stack at 5000 K, held it at 3200 K for 4.5 ps, cooled it to 1400 K in 9 ps and then to 100 K, and relaxed it. r²SCAN in VASP at 420 eV (PAW, Γ point, dipole correction) then relaxed it for up to 12 steps, towards 0.12 eV/Å. Atoms tagged 0 stayed where the potentials put them, and those tagged 2 moved as one body. A threshold shift is the vacuum step of a blank, which is the same stack with a layer of HfO₂, less this stack's. The learned potential is poor for open 4f shells, so it melted Y in place of Eu, and only the DFT relaxation tells the two apart. There Eu is trivalent, with its 4f electrons held in the core, so their levels are left out of the gap. Our DFT code has no PAW file of Eu, Gd or Yb with 4f in the core, so VASP calculated these cells. The undoped ones are our DFT code's.", "check_against_measurements": "This method missed its check: for six elements, differences between mean shifts were 0.32 V off, where 0.25 was allowed and predicting no change gives 0.44. That supports a large change's direction, and not its size. The other quantities are unchecked. No measured shift was compared for Ac. No measured shift was compared for Eu.", "limits": "There is no silicon channel, gate metal or fixed charge, and the layer was put at the interface by hand. The potentials have no explicit long-range electrostatics. PET-MAD's energies favour large dipoles more than r²SCAN's do, so it probably exaggerates differences between layers. The slab's free faces can set its gap. The melt's height is fixed by an assumed volume for each oxide, which the added thickness mostly repeats.", "note": "This is one small glass. Its step scatters from glass to glass by 0.6 to 1.2 V, depending on the layer, so only the mean of many is a prediction. A state's shares are of its weight inside VASP's PAW spheres, and another division would give other shares.", "zero_of_the_shifts": "The blank only adds HfO₂ to HfO₂, which should shift nothing, yet its vacuum step lies 0.26 ± 0.05 V from that of the stack with no layer, for an unknown cause. So the zero of these shifts is unsure by about that much, and those from the blank were mostly more negative than the measured ones.", "threshold_shift_of_all_cells_V": {"mean": -0.591, "standard_error": 0.068, "cells": 127, "mean_from_the_stack_with_no_layer": -0.326}, "r2SCAN": {"vacuum_step_hafnia_less_silica_eV": -0.315, "slab_gap_eV": 4.026, "highest_filled_state_shares": {"Si": 0.0, "O": 0.88, "Hf": 0.02, "Ac": 0.1, "Eu": 0.0}, "lowest_empty_state_shares": {"Si": 0.16, "O": 0.42, "Hf": 0.1, "Ac": 0.1, "Eu": 0.22}, "threshold_shift_V": -1.602, "largest_force_left_eV_per_angstrom": 0.143, "dopants": {"Ac": {"effective_coordination_number": 6.17, "oxygen_bond_angstrom": 2.574, "share_of_its_oxygens_on_Si": 0.3, "share_of_its_oxygens_on_Hf": 0.83}, "Eu": {"effective_coordination_number": 4.71, "oxygen_bond_angstrom": 2.282, "share_of_its_oxygens_on_Si": 0.82, "share_of_its_oxygens_on_Hf": 0.36}}, "Si_O_Si_bridges": 42, "oxygens_on_one_Si": 12, "O_O_bonds": 0}, "structure_from_the_learned_potentials": {"cell_angstrom": [10.5, 10.5, 30.0], "elements": "Si Si O O Si O Si O O O O O Si O O O Si O O O O Si O O Si O O O O O Si O O O O O O Si O O Si O O O Si O O O O O O Si O Si O O O Si O Si Si O Si Si Si Si Si O Si O Si O O O O Hf O Hf O O Hf O O Hf Hf Hf O Hf Hf O Hf O O O O O O O O Hf Hf O O O Hf Hf O Hf O O O O O Hf O O Hf Hf O O O Hf O O O O O Hf O O O Hf Hf O O O O Hf Hf Hf O O O O O O O O Ac Ac O O Ac Eu O Ac Ac O Eu O O O Ac O", "tags": "11101100101010010100111100111001100011101110011100100000011110100000011022212222111112112111122221212221221222112112221111211121112221221121212111111111111111111111", "positions_angstrom": [[10.278, 8.214, 11.474], [8.962, 6.235, 13.011], [9.463, 7.812, 10.099], [8.092, 8.083, 7.896], [0.28, 3.068, 9.196], [9.273, 9.218, 12.261], [3.524, 4.917, 7.921], [3.116, 3.634, 6.977], [3.184, 0.558, 10.918], [4.098, 6.416, 5.43], [2.449, 3.554, 11.748], [0.769, 2.7, 6.0], [3.03, 0.732, 12.523], [2.774, 8.664, 6.4], [2.64, 6.227, 7.562], [7.779, 1.367, 9.708], [5.498, 5.743, 6.062], [0.903, 4.495, 9.82], [1.29, 6.825, 5.474], [4.812, 10.078, 5.994], [5.452, 9.817, 10.463], [2.358, 4.617, 10.552], [1.281, 8.683, 11.358], [4.148, 1.913, 12.952], [6.309, 0.128, 6.188], [5.06, 5.32, 7.568], [5.815, 5.837, 10.454], [3.032, 6.007, 11.237], [3.481, 4.394, 9.429], [6.863, 2.955, 7.631], [2.055, 2.389, 6.957], [5.125, 1.704, 9.408], [3.279, 9.891, 13.411], [10.346, 6.828, 7.815], [1.585, 2.335, 8.515], [8.13, 5.674, 8.909], [1.596, 1.356, 13.016], [8.393, 2.39, 10.847], [7.588, 3.777, 10.628], [6.619, 6.899, 6.006], [9.502, 3.971, 14.922], [9.981, 2.48, 10.495], [8.016, 6.124, 11.676], [3.594, 10.123, 8.429], [2.75, 7.057, 6.169], [9.311, 4.726, 13.478], [4.838, 4.408, 12.382], [7.94, 1.606, 12.165], [6.418, 1.572, 5.429], [9.166, 7.465, 5.574], [1.548, 4.616, 17.546], [3.431, 10.082, 6.822], [10.021, 4.987, 6.063], [7.791, 7.989, 6.288], [2.642, 0.963, 6.459], [6.151, 4.342, 5.454], [6.517, 0.387, 7.773], [4.702, 5.853, 11.647], [4.985, 8.824, 18.756], [4.34, 0.256, 9.772], [3.593, 3.483, 12.929], [9.66, 3.036, 7.984], [7.382, 5.357, 10.381], [9.029, 7.041, 8.735], [10.364, 6.546, 6.204], [6.956, 3.012, 5.998], [6.589, 1.735, 8.658], [8.534, 3.008, 5.602], [9.867, 3.431, 6.409], [10.391, 6.878, 12.478], [0.759, 1.45, 14.405], [7.341, 9.453, 5.735], [6.02, 7.403, 24.565], [8.412, 9.152, 22.558], [3.212, 0.402, 24.513], [5.642, 3.72, 19.493], [5.691, 2.153, 22.754], [9.829, 0.399, 23.043], [6.02, 0.404, 24.566], [3.163, 9.154, 22.556], [2.905, 9.613, 15.846], [10.207, 8.764, 15.817], [9.459, 3.854, 20.818], [2.858, 2.201, 20.308], [0.389, 3.792, 18.92], [7.164, 9.152, 24.143], [5.026, 1.845, 16.073], [8.572, 1.944, 20.317], [4.578, 7.403, 23.039], [7.521, 7.704, 19.983], [5.874, 7.028, 19.108], [1.768, 4.131, 20.382], [2.69, 7.814, 15.062], [5.691, 5.652, 22.753], [3.162, 2.154, 22.556], [0.77, 0.4, 24.569], [3.162, 5.656, 22.556], [6.337, 3.724, 17.61], [8.46, 3.904, 24.517], [8.684, 5.827, 20.453], [1.916, 5.65, 24.144], [6.02, 3.904, 24.567], [0.441, 9.152, 22.756], [8.044, 0.116, 19.107], [7.165, 5.652, 24.144], [1.915, 2.151, 24.143], [9.836, 7.38, 20.989], [7.165, 2.152, 24.144], [0.77, 3.901, 24.571], [3.211, 3.903, 24.512], [4.382, 5.493, 18.838], [9.723, 5.555, 18.79], [8.412, 2.154, 22.559], [8.883, 9.383, 14.486], [7.819, 10.374, 15.964], [3.212, 7.403, 24.515], [9.828, 7.4, 23.044], [4.579, 3.904, 23.039], [3.54, 0.286, 20.457], [2.058, 7.224, 19.625], [6.632, 2.135, 20.071], [3.061, 5.698, 20.426], [0.44, 5.651, 22.757], [1.324, 1.912, 19.09], [4.413, 7.351, 20.797], [5.899, 5.237, 15.246], [0.44, 2.151, 22.758], [7.33, 4.967, 16.5], [4.262, 3.878, 20.969], [0.288, 2.971, 14.851], [0.772, 7.401, 24.568], [1.917, 9.15, 24.142], [9.828, 3.9, 23.044], [9.741, 0.423, 20.961], [8.461, 7.403, 24.518], [8.461, 0.401, 24.516], [4.122, 2.477, 18.76], [8.961, 9.13, 20.268], [4.58, 0.404, 23.04], [3.256, 8.92, 19.737], [5.69, 9.154, 22.753], [9.305, 2.511, 18.514], [8.412, 5.655, 22.558], [2.459, 9.31, 17.788], [9.885, 0.613, 14.315], [6.81, 5.286, 19.964], [4.83, 9.565, 16.002], [3.082, 3.958, 14.332], [5.798, 7.674, 14.841], [10.071, 0.367, 17.419], [6.919, 9.709, 13.506], [10.148, 8.897, 18.723], [0.592, 7.029, 17.384], [7.354, 10.018, 11.405], [9.444, 5.154, 16.045], [6.543, 1.562, 14.369], [3.762, 3.829, 16.563], [4.751, 7.117, 12.649], [2.585, 7.845, 12.828], [1.657, 0.813, 15.624], [8.273, 7.235, 14.102], [6.762, 6.77, 17.293], [5.902, 0.484, 17.878], [8.112, 3.202, 15.293]]}, "structure_after_r2SCAN": {"cell_angstrom": [10.5, 10.5, 30.0], "elements": "Si Si O O Si O Si O O O O O Si O O O Si O O O O Si O O Si O O O O O Si O O O O O O Si O O Si O O O Si O O O O O O Si O Si O O O Si O Si Si O Si Si Si Si Si O Si O Si O O O O Hf O Hf O O Hf O O Hf Hf Hf O Hf Hf O Hf O O O O O O O O Hf Hf O O O Hf Hf O Hf O O O O O Hf O O Hf Hf O O O Hf O O O O O Hf O O O Hf Hf O O O O Hf Hf Hf O O O O O O O O Ac Ac O O Ac Eu O Ac Ac O Eu O O O Ac O", "tags": "11101100101010010100111100111001100011101110011100100000011110100000011022212222111112112111122221212221221222112112221111211121112221221121212111111111111111111111", "positions_angstrom": [[10.432, 8.141, 11.394], [9.096, 6.097, 12.887], [9.449, 7.861, 10.074], [8.092, 8.083, 7.896], [0.276, 3.044, 9.2], [9.529, 9.152, 12.268], [3.524, 4.917, 7.921], [3.116, 3.634, 6.977], [3.232, 0.422, 10.893], [4.098, 6.416, 5.43], [2.432, 3.368, 11.631], [0.769, 2.7, 6.0], [3.02, 0.56, 12.488], [2.774, 8.664, 6.4], [2.64, 6.227, 7.562], [7.828, 1.35, 9.623], [5.498, 5.743, 6.062], [0.88, 4.481, 9.797], [1.29, 6.825, 5.474], [4.812, 10.078, 5.994], [5.533, 9.746, 10.356], [2.345, 4.516, 10.526], [1.447, 8.517, 11.19], [4.09, 1.766, 12.94], [6.309, 0.128, 6.188], [5.06, 5.32, 7.568], [5.842, 5.756, 10.406], [3.044, 5.864, 11.222], [3.472, 4.342, 9.394], [6.863, 2.955, 7.631], [2.055, 2.389, 6.957], [5.136, 1.68, 9.416], [3.269, 9.724, 13.386], [10.346, 6.828, 7.815], [1.585, 2.335, 8.515], [8.13, 5.674, 8.909], [1.538, 1.121, 12.871], [8.422, 2.308, 10.824], [7.63, 3.707, 10.605], [6.619, 6.899, 6.006], [9.602, 3.802, 14.706], [10.012, 2.406, 10.479], [8.081, 6.076, 11.6], [3.594, 10.123, 8.429], [2.75, 7.057, 6.169], [9.45, 4.567, 13.257], [4.856, 4.184, 12.181], [7.993, 1.437, 12.086], [6.418, 1.572, 5.429], [9.166, 7.465, 5.574], [1.703, 4.33, 17.411], [3.431, 10.082, 6.822], [10.021, 4.987, 6.063], [7.791, 7.989, 6.288], [2.642, 0.963, 6.459], [6.151, 4.342, 5.454], [6.517, 0.387, 7.773], [4.724, 5.69, 11.598], [5.102, 8.482, 18.56], [4.39, 0.197, 9.762], [3.589, 3.34, 12.81], [9.66, 3.036, 7.984], [7.404, 5.283, 10.359], [9.029, 7.041, 8.735], [10.364, 6.546, 6.204], [6.956, 3.012, 5.998], [6.589, 1.735, 8.658], [8.534, 3.008, 5.602], [9.867, 3.431, 6.409], [10.514, 6.75, 12.33], [0.78, 1.276, 14.3], [7.341, 9.453, 5.735], [6.189, 7.068, 24.297], [8.582, 8.816, 22.29], [3.382, 0.067, 24.244], [5.8, 3.442, 19.227], [5.86, 1.817, 22.486], [9.998, 0.064, 22.775], [6.189, 0.068, 24.297], [3.332, 8.818, 22.287], [3.016, 9.472, 15.735], [10.454, 8.58, 15.58], [9.638, 3.533, 20.597], [3.045, 1.904, 20.084], [0.542, 3.488, 18.76], [7.333, 8.816, 23.874], [4.984, 1.518, 15.892], [8.721, 1.606, 20.082], [4.747, 7.067, 22.77], [7.666, 7.377, 19.787], [6.024, 6.717, 18.915], [1.947, 3.824, 20.194], [2.758, 7.626, 15.104], [5.86, 5.316, 22.485], [3.331, 1.818, 22.288], [0.94, 0.064, 24.3], [3.331, 5.32, 22.288], [6.469, 3.39, 17.347], [8.63, 3.568, 24.249], [8.835, 5.511, 20.206], [2.085, 5.314, 23.875], [6.189, 3.568, 24.299], [0.61, 8.816, 22.487], [8.155, -0.184, 18.979], [7.334, 5.316, 23.875], [2.085, 1.815, 23.875], [9.986, 7.049, 20.748], [7.334, 1.816, 23.875], [0.939, 3.565, 24.303], [3.38, 3.567, 24.243], [4.549, 5.182, 18.597], [9.873, 5.218, 18.572], [8.581, 1.818, 22.291], [9.019, 9.176, 14.396], [7.863, 9.993, 15.828], [3.381, 7.068, 24.246], [9.997, 7.065, 22.775], [4.748, 3.568, 22.771], [3.818, 0.009, 20.259], [2.267, 6.931, 19.356], [6.806, 1.9, 19.844], [3.224, 5.388, 20.166], [0.609, 5.315, 22.488], [1.489, 1.609, 18.918], [4.577, 7.001, 20.589], [6.015, 4.989, 15.047], [0.609, 1.815, 22.49], [7.435, 4.685, 16.284], [4.44, 3.573, 20.723], [0.397, 2.832, 14.656], [0.941, 7.065, 24.3], [2.086, 8.814, 23.874], [9.997, 3.565, 22.776], [9.926, 0.088, 20.713], [8.63, 7.067, 24.25], [8.63, 0.066, 24.248], [4.276, 2.19, 18.549], [9.091, 8.801, 20.043], [4.749, 0.068, 22.772], [3.41, 8.642, 19.547], [5.86, 8.818, 22.484], [9.473, 2.208, 18.317], [8.581, 5.319, 22.29], [2.6, 9.233, 17.696], [9.873, 0.5, 14.351], [6.974, 4.974, 19.707], [4.921, 9.34, 15.874], [3.08, 3.995, 14.14], [5.968, 7.492, 14.783], [10.303, 0.071, 17.299], [7.042, 9.451, 13.301], [10.242, 8.537, 18.497], [0.761, 6.727, 17.134], [7.533, 9.778, 11.233], [9.545, 4.975, 15.832], [6.625, 1.247, 14.286], [3.878, 3.579, 16.353], [4.787, 6.917, 12.63], [2.581, 7.593, 12.865], [1.742, 0.658, 15.48], [8.452, 7.065, 14.01], [6.863, 6.476, 17.107], [5.943, 0.223, 17.804], [8.204, 3.035, 15.037]]}, "run_times": ["melt and quench of 2 cells with the learned potential PET-MAD, 64 runs (164 atoms): 3,180 to 7,196 s each on 4 vCPUs (AMD EPYC).", "r²SCAN relaxation in VASP, 128 runs (164 atoms): 1,221 to 12,076 s each on 16 vCPUs (AMD EPYC, Intel Xeon).", "HSE06 single point in VASP, 4 runs (164 atoms): 1,514 to 2,201 s each on 16 vCPUs (AMD EPYC)."]}